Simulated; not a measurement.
{"formula": "Ti2NbTe6", "space_group": "C2/m", "property": "relaxed structure and formation energy", "method": {"name": "r²SCAN+rVV10", "program": "dft", "known_error": "On layered crystals in our tests, it missed measured formation enthalpies by 0.08 eV per atom and volumes by 1.9% on average. Its competing phases and elements may have used any of our builds. Put on one zero, their energies agreed within 0.13 meV per atom in nine of ten, but about one magnetic run in fifty ended in another state."}, "notes": ["A learned potential took the relaxation's first steps, and DFT finished it. No distortion of lower symmetry was looked for, except any that an order of spins or orbitals brings, so the crystal may be unstable against one.", "The values with spin–orbit coupling rest on a further run, with no atom moved and the spins started along c. All the others leave it out.", "The hull is built from a list of measured and predicted phases of these elements, in the same method. Most of those were relaxed by a learned potential and then loosely by DFT, which in a few left the potential's cell as it was.", "In our tests the cohesive energies of 22 transition metals missed by 0.4 eV per atom on average, and a compound carries its elements' errors in proportion.", "The states at the Fermi level are averaged over about 0.1 eV.", "A label such as Te1 counts that element's sites, in the structure's order.", "The formation energy is relative to ω-Ti (lower in r²SCAN+rVV10 than its usual form), bcc Nb and trigonal Te.", "Our list of phases has no other structure of this formula, so none was compared."], "caution": "Some of these results are doubtful; see the notes after them.", "values": {"formation_energy_eV_per_atom": -0.708, "energy_above_hull_meV_per_atom": 27, "cohesive_energy_eV_per_atom": 4.22, "band_gap_eV": 0.0, "states_at_fermi_level_per_eV_per_atom": 0.42, "unenhanced_sommerfeld_coefficient_mJ_per_K2_per_mol_of_atoms": 0.99, "density_g_per_cm3": 6.28, "volume_Å3_per_atom": 28.02, "magnetic_order": "antiferromagnetic", "kind_of_order_is_decided_in_this_method": false, "net_moment_μB_per_formula_unit": 0.0, "formation_energy_with_spin_orbit_eV_per_atom": -0.704, "band_gap_with_spin_orbit_eV": 0.0, "states_at_fermi_level_with_spin_orbit_per_eV_per_atom": 0.44, "dimensions_of_bonding": 2, "is_polar": false, "nearest_neighbours_Å": {"Ti–Te": 2.76, "Nb–Te": 2.8}, "neighbours": {"Ti": "6 Te (3 at 2.76, 2 at 2.77 and 1 at 2.78 Å) [TiTe₆ octahedron, angles 84 to 97°]", "Nb": "6 Te at 2.80 Å [NbTe₆ octahedron, angles 83 to 97°]", "Te1": "2 Ti at 2.76 Å and 1 Nb at 2.80 Å", "Te2": "3 Ti (2 at 2.77 and 1 at 2.78 Å)", "Te3": "1 Ti at 2.76 Å and 2 Nb at 2.80 Å"}, "shortest_distances_of_other_pairs_Å": {"Ti–Nb": 3.71, "Ti–Ti": 3.73, "Nb–Nb": 3.73}, "lowest_mixture_of_other_formulas": [{"formula": "TiTe2", "space_group": "P-3m1", "share_of_atoms": 0.667, "formation_energy_eV_per_atom": -0.83, "structure_is_from": "the Materials Project"}, {"formula": "NbTe2", "space_group": "C2/m", "share_of_atoms": 0.333, "formation_energy_eV_per_atom": -0.547, "structure_is_from": "the Materials Project"}], "energy_above_that_mixture_meV_per_atom": 27}, "structure": {"cell": {"a": 17.573, "b": 3.734, "c": 8.2, "beta": 110.37}, "sites": [["Ti", "4i", 0.3346, 0, 0.6698], ["Nb", "2a", 0, 0, 0], ["Te", "4i", 0.1687, 0, 0.0847], ["Te", "4i", 0.1669, 0, 0.5803], ["Te", "4i", 0.5005, 0, 0.7452]], "relaxed_in": "r²SCAN+rVV10", "before_relaxation": {"source": "a calculated one from the Alexandria database", "space_group": "C2/m", "cell": {"a": 18.121, "b": 3.718, "c": 8.414, "beta": 112.64}, "sites": [["Ti", "4i", 0.3339, 0, 0.669], ["Nb", "2a", 0, 0, 0], ["Te", "4i", 0.1663, 0, 0.0861], ["Te", "4i", 0.169, 0, 0.579], ["Te", "4i", 0.4976, 0, 0.7464]]}}, "notes_on_the_results": {"notes": ["Through its 6 Te, Ti shares edges with 4 Ti and 2 Nb. Through its 6 Te, Nb shares edges with 4 Ti and 2 Nb.", "The strongest bonds, judged by their lengths, form layers, and the shortest contact between those is Te–Te at 4.01 Å.", "The relaxed crystal is itself among the listed phases, one from Alexandria.", "The magnetic order is undecided, since the lowest states are too close to rank with confidence. Only some starts reach its moments, and DFT often gives such a metal moments that the real one lacks, so this one's may not be real."]}, "run_times": {"relaxation_and_ground_state": ["The learned potential PET-MAD, first guess at the structure, which DFT may not use (9 atoms): 14 s on 4 vCPUs (AMD EPYC).", "r²SCAN+rVV10 single point, 4 runs (9 atoms): from 13 s (36 k-points, spin-polarised) to 14 s (160 k-points, light settings) on 4 vCPUs (AMD EPYC), summing to 54 s.", "r²SCAN+rVV10 single point, 8 runs (spin-polarised, light settings): from 11 s (9 atoms, 160 k-points) to 36 s (18 atoms, 80 k-points) on 16 vCPUs (AMD EPYC), summing to 2.7 min.", "r²SCAN+rVV10 relaxation, 4 runs: from 20 s (9 atoms, 160 k-points, 7 steps) to 94 s (18 atoms, 200 k-points, spin-polarised, 5 steps) on 16 vCPUs (AMD EPYC), summing to 2.7 min.", "r²SCAN+rVV10 single point with band energies (18 atoms, 200 k-points, bands at 150 k-points, spin-polarised): 1.7 min on 16 vCPUs (AMD EPYC).", "r²SCAN+rVV10 single point with density of states (18 atoms, 48 k-points, 384-point k-mesh for the density of states, spin-polarised): 55 s on 16 vCPUs (AMD EPYC).", "r²SCAN+rVV10+SOC single point with density of states (18 atoms, 48 k-points, 384-point k-mesh for the density of states): 2.5 min on 16 vCPUs (AMD EPYC).", "Together these used 2.9 vCPU-hours."]}}